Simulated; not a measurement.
{"material": "amorphous SiO₂/largely crystalline HfO₂ with an oxide layer of 50% C and 50% Gd", "family": "dipole layers between amorphous silica and largely crystalline hafnia", "design": {"dopant": "Gd", "codopant": "C", "share": 50}, "added_cations_1e14_per_cm2": {"C": 3.63, "Gd": 3.63}, "method": "Learned potentials made this structure. NEP89 quenched the two films, and PET-MAD relaxed them, and then, with every mass set to 25 u, melted the middle of the stack at 5000 K, held it at 3200 K for 4.5 ps, cooled it to 1400 K in 9 ps and then to 100 K, and relaxed it. r²SCAN in VASP at 420 eV (PAW, Γ point, dipole correction) then relaxed it for up to 12 steps, towards 0.12 eV/Å. Atoms tagged 0 stayed where the potentials put them, and those tagged 2 moved as one body. A threshold shift is the vacuum step of a blank, which is the same stack with a layer of HfO₂, less this stack's. The learned potential is poor for open 4f shells, so it melted Y in place of Gd, and only the DFT relaxation tells the two apart. There Gd is trivalent, with its 4f electrons held in the core, so their levels are left out of the gap. In trials with C alone, no chain of bonds joined the silica to the hafnia in 12 of 16 cells. The shift of such a cell is that of two separate faces with the oxide between them, and not of a bonded gate stack. About half of the carbon was free CO₂. Our DFT code has no PAW file of Eu, Gd or Yb with 4f in the core, so VASP calculated these cells. The undoped ones are our DFT code's.", "check_against_measurements": "This method missed its check: for six elements, differences between mean shifts were 0.32 V off, where 0.25 was allowed and predicting no change gives 0.44. That supports a large change's direction, and not its size. The other quantities are unchecked. No measured shift was compared for C. Measured with Gd alone, in other stacks: about −0.35 V from a cap of unknown dose, though +0.11 V without the gate's silicon overlayer (Caraveo-Frescas et al., Applied Physics Letters, 2012).", "limits": "There is no silicon channel, gate metal or fixed charge, and the layer was put at the interface by hand. The potentials have no explicit long-range electrostatics. PET-MAD's energies favour large dipoles more than r²SCAN's do, so it probably exaggerates differences between layers. The slab's free faces can set its gap. The melt's height is fixed by an assumed volume for each oxide, which the added thickness mostly repeats.", "note": "This is one small glass. Its step scatters from glass to glass by 0.6 to 1.2 V, depending on the layer, so only the mean of many is a prediction. A state's shares are of its weight inside VASP's PAW spheres, and another division would give other shares.", "zero_of_the_shifts": "The blank only adds HfO₂ to HfO₂, which should shift nothing, yet its vacuum step lies 0.26 ± 0.05 V from that of the stack with no layer, for an unknown cause. So the zero of these shifts is unsure by about that much, and those from the blank were mostly more negative than the measured ones.", "threshold_shift_of_all_cells_V": {"mean": -0.53, "standard_error": 0.09, "cells": 125, "mean_from_the_stack_with_no_layer": -0.276}, "r2SCAN": {"vacuum_step_hafnia_less_silica_eV": -0.878, "slab_gap_eV": 4.472, "highest_filled_state_shares": {"Si": 0.0, "O": 0.94, "Hf": 0.05, "Gd": 0.0, "C": 0.0}, "lowest_empty_state_shares": {"Si": 0.0, "O": 0.19, "Hf": 0.53, "Gd": 0.25, "C": 0.02}, "threshold_shift_V": -0.975, "largest_force_left_eV_per_angstrom": 0.108, "dopants": {"C": {"effective_coordination_number": 2.73, "oxygen_bond_angstrom": 1.258, "share_of_its_oxygens_on_Si": 0.09, "share_of_its_oxygens_on_Hf": 0.27}, "Gd": {"effective_coordination_number": 5.4, "oxygen_bond_angstrom": 2.281, "share_of_its_oxygens_on_Si": 0.21, "share_of_its_oxygens_on_Hf": 0.53}}, "Si_O_Si_bridges": 47, "oxygens_on_one_Si": 3, "O_O_bonds": 0}, "structure_from_the_learned_potentials": {"cell_angstrom": [10.5, 10.5, 30.0], "elements": "Si Si Si O O O O O Si O O O O O O O O O Si O Si O O O Si O O O O O Si O Si O O Si Si O Si Si Si O O O Si O O O Si O O Si O Si Si O O O O O O O O Si O O O Si Si O Si Si Hf O O Hf Hf O Hf O O O O O O Hf O Hf O Hf Hf O O Hf Hf O O O O Hf O O Hf O O O O Hf Hf Hf O Hf O O O O O Hf O O O O O Hf O Hf Hf O Hf O O O Hf O Hf O O O O O Hf O O O O Gd O O Gd O O C O O C O C O Gd O Gd O O C O O", "tags": "1010001100100101101101001010101101011000111101100110110100011001010110001221222122211212222212121222111211211122111121211121212211112222212111211111111111111111111111", "positions_angstrom": [[5.816, 7.431, 11.488], [5.356, 6.507, 5.988], [5.527, 1.576, 9.287], [4.18, 5.397, 5.827], [1.628, 4.806, 5.756], [1.114, 8.47, 7.922], [4.892, 2.533, 10.419], [7.138, 2.73, 11.939], [8.049, 5.33, 6.2], [6.78, 2.412, 8.653], [1.441, 9.856, 12.804], [6.089, 2.103, 6.136], [2.906, 4.525, 8.051], [5.034, 3.948, 12.554], [0.042, 10.028, 6.123], [9.309, 3.306, 11.991], [2.736, 1.163, 15.137], [6.75, 5.894, 5.395], [2.951, 5.6, 9.287], [5.947, 8.919, 12.162], [1.043, 8.726, 6.33], [5.498, 7.795, 9.935], [2.514, 9.02, 5.771], [9.442, 9.755, 8.456], [0.29, 1.908, 9.585], [4.476, 9.098, 7.674], [7.034, 6.432, 11.77], [7.927, 3.803, 6.708], [1.266, 8.829, 15.229], [8.487, 1.21, 6.905], [10.011, 4.255, 10.859], [1.334, 1.067, 10.515], [0.017, 8.71, 9.08], [10.478, 5.404, 11.93], [3.513, 2.834, 6.114], [0.644, 0.014, 11.561], [8.687, 1.686, 11.609], [0.571, 7.324, 5.67], [4.574, 1.642, 6.487], [4.758, 7.742, 8.508], [5.517, 2.518, 11.9], [9.21, 1.724, 10.024], [5.84, 0.166, 10.042], [5.276, 1.02, 12.491], [0.358, 5.767, 6.108], [0.624, 3.468, 9.962], [0.422, 9.232, 10.555], [5.62, 6.753, 7.571], [9.351, 6.058, 8.634], [1.737, 6.06, 10.299], [9.008, 4.934, 9.77], [4.083, 9.208, 6.093], [4.092, 5.036, 10.299], [1.474, 6.011, 11.922], [9.804, 0.37, 7.327], [9.674, 7.39, 9.43], [4.896, 7.964, 5.369], [0.142, 5.61, 7.729], [4.504, 1.344, 8.092], [7.729, 0.335, 11.782], [2.588, 4.961, 12.493], [0.369, 1.413, 8.032], [4.37, 0.25, 5.67], [4.085, 5.131, 11.917], [9.456, 5.36, 5.373], [4.58, 6.645, 12.263], [3.315, 7.041, 8.675], [0.982, 8.578, 13.686], [6.191, 10.428, 11.633], [8.207, 6.273, 7.52], [3.06, 4.377, 6.428], [7.349, 2.369, 7.117], [6.623, 7.223, 19.003], [9.937, 5.137, 24.575], [6.44, 7.944, 24.63], [8.099, 9.976, 20.424], [1.191, 9.095, 24.199], [9.939, 10.386, 24.576], [8.188, 3.844, 24.204], [8.375, 3.382, 18.998], [1.189, 7.625, 22.809], [1.187, 5.1, 22.617], [2.938, 5.137, 24.57], [2.85, 1.076, 20.911], [8.251, 8.568, 18.882], [2.939, 1.261, 23.1], [4.693, 6.516, 19.102], [8.191, 9.094, 24.204], [6.436, 2.694, 24.631], [6.438, 1.258, 23.106], [1.188, 3.845, 24.198], [8.186, 2.373, 22.817], [3.034, 3.755, 20.696], [2.94, 6.511, 23.1], [9.988, 2.255, 19.44], [4.697, 10.35, 22.618], [9.953, 8.95, 20.731], [2.94, 7.947, 24.626], [4.694, 5.101, 22.619], [4.689, 3.844, 24.201], [6.514, 0.926, 20.971], [2.877, 6.224, 20.976], [4.677, 4.976, 20.423], [8.19, 7.624, 22.814], [1.104, 0.852, 18.833], [1.165, 3.371, 19.01], [8.188, 5.097, 22.62], [5.494, 4.065, 16.643], [9.934, 7.457, 19.328], [2.977, 2.355, 19.23], [4.691, 7.625, 22.812], [9.937, 1.258, 23.103], [3.628, 8.922, 17.405], [9.913, 4.408, 16.221], [0.98, 8.778, 18.625], [6.526, 6.228, 20.887], [8.188, 10.348, 22.621], [6.63, 2.184, 19.131], [6.438, 5.135, 24.578], [10.009, 0.972, 20.978], [6.359, 3.709, 20.485], [1.026, 6.117, 18.98], [1.187, 10.35, 22.616], [1.165, 10.1, 20.433], [9.942, 7.946, 24.627], [4.69, 10.271, 20.553], [4.692, 9.095, 24.201], [1.187, 2.374, 22.809], [1.208, 4.832, 20.529], [4.461, 3.809, 18.545], [6.182, 8.956, 20.218], [9.947, 6.244, 21.002], [6.44, 6.508, 23.104], [4.689, 2.375, 22.811], [9.938, 6.509, 23.102], [6.439, 10.385, 24.579], [2.94, 10.387, 24.569], [8.264, 0.886, 19.024], [2.937, 2.697, 24.625], [8.358, 6.092, 19.023], [8.213, 4.777, 20.525], [4.756, 1.131, 19.09], [9.939, 2.696, 24.628], [3.008, 9.11, 20.414], [9.979, 0.866, 12.296], [6.579, 6.956, 15.496], [4.487, 7.878, 15.623], [8.13, 8.565, 14.922], [7.552, 4.777, 12.97], [6.529, 2.586, 17.157], [9.893, 6.653, 16.784], [9.911, 5.521, 16.515], [9.979, 3.688, 20.893], [9.826, 8.282, 13.506], [4.643, 8.423, 16.749], [3.906, 3.028, 15.692], [3.191, 1.994, 15.955], [1.584, 7.283, 12.896], [1.804, 10.141, 16.84], [6.372, 5.834, 17.298], [2.761, 7.427, 19.098], [2.868, 1.738, 17.21], [5.818, 8.462, 17.293], [8.844, 7.815, 14.218], [6.332, 4.865, 14.844], [8.564, 6.541, 14.187]]}, "structure_after_r2SCAN": {"cell_angstrom": [10.5, 10.5, 30.0], "elements": "Si Si Si O O O O O Si O O O O O O O O O Si O Si O O O Si O O O O O Si O Si O O Si Si O Si Si Si O O O Si O O O Si O O Si O Si Si O O O O O O O O Si O O O Si Si O Si Si Hf O O Hf Hf O Hf O O O O O O Hf O Hf O Hf Hf O O Hf Hf O O O O Hf O O Hf O O O O Hf Hf Hf O Hf O O O O O Hf O O O O O Hf O Hf Hf O Hf O O O Hf O Hf O O O O O Hf O O O O Gd O O Gd O O C O O C O C O Gd O Gd O O C O O", "tags": "1010001100100101101101001010101101011000111101100110110100011001010110001221222122211212222212121222111211211122111121211121212211112222212111211111111111111111111111", "positions_angstrom": [[5.9, 7.499, 11.454], [5.356, 6.507, 5.988], [5.534, 1.577, 9.294], [4.18, 5.397, 5.827], [1.628, 4.806, 5.756], [1.114, 8.47, 7.922], [4.937, 2.538, 10.443], [7.3, 2.765, 11.822], [8.049, 5.33, 6.2], [6.78, 2.412, 8.653], [1.77, 9.928, 12.628], [6.089, 2.103, 6.136], [2.906, 4.525, 8.051], [5.207, 4.005, 12.507], [0.042, 10.028, 6.123], [9.501, 3.271, 11.972], [3.492, 1.16, 14.907], [6.75, 5.894, 5.395], [3.003, 5.585, 9.278], [6.03, 8.965, 12.168], [1.043, 8.726, 6.33], [5.493, 7.85, 9.926], [2.514, 9.02, 5.771], [9.442, 9.755, 8.456], [0.371, 1.924, 9.555], [4.476, 9.098, 7.674], [7.184, 6.573, 11.658], [7.927, 3.803, 6.708], [1.728, 8.894, 15.073], [8.487, 1.21, 6.905], [10.154, 4.248, 10.834], [1.455, 1.087, 10.428], [0.017, 8.71, 9.08], [10.59, 5.388, 11.95], [3.513, 2.834, 6.114], [0.802, 0.034, 11.489], [8.811, 1.685, 11.589], [0.571, 7.324, 5.67], [4.574, 1.642, 6.487], [4.758, 7.742, 8.508], [5.674, 2.569, 11.882], [9.301, 1.735, 10.002], [5.914, 0.193, 10.063], [5.45, 1.09, 12.523], [0.358, 5.767, 6.108], [0.734, 3.483, 9.9], [0.49, 9.247, 10.521], [5.62, 6.753, 7.571], [9.351, 6.058, 8.634], [1.779, 5.997, 10.284], [9.083, 4.936, 9.808], [4.083, 9.208, 6.093], [4.182, 5.07, 10.274], [1.595, 5.993, 11.911], [9.804, 0.37, 7.327], [9.674, 7.392, 9.431], [4.896, 7.964, 5.369], [0.142, 5.61, 7.729], [4.504, 1.344, 8.092], [7.855, 0.343, 11.796], [2.72, 4.949, 12.478], [0.369, 1.413, 8.032], [4.37, 0.25, 5.67], [4.22, 5.151, 11.897], [9.456, 5.36, 5.373], [4.717, 6.661, 12.249], [3.315, 7.041, 8.675], [1.339, 8.672, 13.557], [6.303, 10.472, 11.651], [8.207, 6.273, 7.52], [3.06, 4.377, 6.428], [7.349, 2.369, 7.117], [7.245, 7.322, 18.756], [10.572, 5.188, 24.285], [7.075, 7.995, 24.34], [8.726, 10.056, 20.166], [1.825, 9.146, 23.909], [10.574, 10.438, 24.286], [8.822, 3.895, 23.914], [9.013, 3.456, 18.753], [1.824, 7.676, 22.519], [1.822, 5.152, 22.327], [3.572, 5.188, 24.281], [3.49, 1.155, 20.636], [8.864, 8.66, 18.646], [3.574, 1.312, 22.811], [5.34, 6.617, 18.887], [8.826, 9.145, 23.914], [7.07, 2.745, 24.341], [7.073, 1.309, 22.816], [1.823, 3.896, 23.909], [8.821, 2.424, 22.527], [3.661, 3.832, 20.427], [3.574, 6.562, 22.811], [10.626, 2.351, 19.206], [5.332, 10.401, 22.328], [10.572, 9.028, 20.476], [3.574, 7.998, 24.336], [5.329, 5.152, 22.329], [5.324, 3.896, 23.911], [7.142, 1.005, 20.687], [3.487, 6.293, 20.69], [5.289, 5.058, 20.159], [8.824, 7.675, 22.525], [1.731, 0.968, 18.609], [1.784, 3.472, 18.769], [8.823, 5.149, 22.331], [6.066, 4.186, 16.458], [10.543, 7.552, 19.069], [3.592, 2.463, 18.959], [5.326, 7.676, 22.523], [10.571, 1.31, 22.814], [4.249, 9.279, 17.325], [10.516, 4.705, 16.028], [1.572, 8.894, 18.401], [7.173, 6.305, 20.62], [8.823, 10.4, 22.331], [7.302, 2.25, 18.862], [7.073, 5.186, 24.288], [10.634, 1.04, 20.712], [6.963, 3.805, 20.149], [1.615, 6.208, 18.7], [1.822, 10.401, 22.327], [1.784, 10.174, 20.182], [10.577, 7.997, 24.337], [5.301, 10.378, 20.263], [5.327, 9.146, 23.912], [1.821, 2.425, 22.52], [1.825, 4.922, 20.25], [4.982, 3.978, 18.245], [6.792, 9.059, 19.952], [10.565, 6.314, 20.718], [7.075, 6.559, 22.815], [5.324, 2.426, 22.522], [10.573, 6.561, 22.813], [7.074, 10.436, 24.29], [3.575, 10.438, 24.28], [8.913, 0.96, 18.767], [3.572, 2.748, 24.335], [8.97, 6.178, 18.742], [8.838, 4.866, 20.243], [5.381, 1.285, 18.821], [10.574, 2.747, 24.338], [3.628, 9.202, 20.164], [10.132, 0.855, 12.249], [6.895, 7.152, 15.212], [4.947, 8.347, 15.414], [8.484, 8.77, 14.821], [7.882, 4.907, 12.784], [7.152, 2.735, 16.925], [10.444, 6.976, 16.576], [10.478, 5.827, 16.321], [10.604, 3.774, 20.629], [10.177, 8.547, 13.399], [5.201, 8.765, 16.589], [4.592, 3.085, 15.419], [3.846, 2.074, 15.695], [1.797, 7.309, 12.79], [2.336, 10.298, 16.623], [6.922, 5.993, 17.035], [3.386, 7.52, 18.804], [3.364, 1.952, 16.923], [6.386, 8.625, 17.096], [9.194, 8.038, 14.084], [6.731, 4.995, 14.628], [8.918, 6.765, 13.98]]}, "run_times": ["melt and quench of 2 cells with the learned potential PET-MAD, 64 runs (166 atoms): 3,452 to 7,091 s each on 4 vCPUs (AMD EPYC).", "r²SCAN relaxation in VASP, 126 runs (166 atoms): 1,033 to 8,499 s each on 16 vCPUs (AMD EPYC, Intel Xeon).", "HSE06 single point in VASP, 4 runs (166 atoms): 1,476 to 3,916 s each on 16 vCPUs (AMD EPYC)."]}